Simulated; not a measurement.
{"formula": "HgZnS2", "space_group": "Pnma", "property": "orbital make-up of the electronic states", "method": {"name": "r²SCAN+rVV10, with Löwdin's projections of the states", "program": "our DFT code", "known_error": "In our tests on 61 crystals, our DFT code and VASP agreed within 0.05 eV on a centre and 1 point on a share nine times in ten, but another choice of orbitals often changes a share by 10 to 60% of itself, and typically moves a centre by 0.1 eV, or by 0.3 for an early metal's d and 0.7 for a metal's p."}, "notes": ["Our DFT code projects the states on free atoms' orbitals, made orthogonal by Löwdin's method, and our own script averages over energy, so counts and shares are approximate.", "A shell's centre is the mean energy of the middle 80% of its filled states, over all its element's atoms, and its marks are the means around their 10% and 90% points. Its count includes its share of the bonds, so a formally empty shell has one too.", "In our tests against measurement (in arXiv:1505.05245 and arXiv:2007.11150), r²SCAN put the d states of Zn and Cd 1.6 to 3.2 eV too high.", "Energies are from the valence-band top, and states are counted down to −17 eV. A shell may have gaps between its marks, so its centre is a mean and needn't be a level. Weight in a distant band can pull a mark far out, and the centre too.", "The shares of the highest filled and the lowest empty state are means over any states that are degenerate with them. Those within 0.3 eV can differ, since a flatter band nearby can outweigh that state.", "These states are calculated without spin–orbit coupling, which would split Hg 5d.", "The remaining notes are on the crystal's structure and ground state.", "Without spin–orbit coupling, a narrow gap in r²SCAN+rVV10 of a compound of Sb, Te, Hg or Tl can be too wide as well as too narrow."], "caution": "Some of these results are doubtful; see the notes after them.", "structure": {"cell": {"a": 6.487, "b": 3.825, "c": 14.087}, "sites": [["Hg", "4c", 0.1294, 0.25, 0.1201], ["Zn", "4c", 0.3162, 0.25, 0.8454], ["S", "4c", 0.1682, 0.25, 0.692], ["S", "4c", 0.2722, 0.25, 0.431]], "relaxed_in": "r²SCAN+rVV10", "starting_structure": "a calculated one from the Alexandria database"}, "values": {"filled_shells": {"Hg 5d": {"electrons_per_atom": 9.9, "centre_eV": -6.64, "lower_mark_eV": -7.2, "upper_mark_eV": -5.1}, "Zn 3d": {"electrons_per_atom": 10.0, "centre_eV": -6.41, "lower_mark_eV": -6.9, "upper_mark_eV": -5.6}, "S 3p": {"electrons_per_atom": 5.1, "centre_eV": -2.75, "lower_mark_eV": -6.4, "upper_mark_eV": -0.9}}, "shares_within_0.3_eV_of_the_valence_band_top_percent": {"S 3p": 86, "Hg 5d": 8, "Zn 3d": 4, "the rest": 2}, "shares_within_0.3_eV_of_the_conduction_band_bottom_percent": {"S 3p": 28, "Hg 5d": 2, "the rest": 69}, "shares_of_the_highest_filled_state_percent": {"S 3p": 87, "Hg 5d": 8, "Zn 3d": 4, "the rest": 1}, "shares_of_the_lowest_empty_state_percent": {"S 3p": 23, "Hg 5d": 3, "the rest": 74}}, "ground_state": {"method": "r²SCAN+rVV10", "program": "our DFT code", "energy_above_hull_meV_per_atom": 81, "magnetic_order": "none"}, "notes_on_the_results": {"notes": ["The rest of the states lies in shells that aren't named, such as most elements' outer s, or in no orbital, as between the atoms. At the conduction-band bottom it is so large that the named shells are a poor description. Most metals' empty p shells aren't projected on, so their neighbours' counts and shares take in part of that weight.", "The remaining notes are on the crystal's structure and ground state.", "Another structure of this formula, one built by analogy in space group P-4m2, lies 44 meV per atom below the crystal."]}, "run_times": {"this_property": ["Our DFT code, r²SCAN+rVV10 single point with density of states (16 atoms, 84 k-points, 540-point k-mesh for the density of states): 31 s on 16 vCPUs (AMD EPYC)."]}}